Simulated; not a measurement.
{"reaction": "AlCl2Br → AlClBr + Cl", "what": "Loss of Cl from bromodichloroaluminium as a radical, in the gas", "about": "Each species is calculated as one uncharged molecule in vacuum, in its lowest form found, whatever its form in a real solid, liquid or vapour. Molecules are chosen to fill series, and some have never been made.", "series": ["Loss of Cl from MCl2Br as a radical, in the gas", "Loss of X from AlBrX2 as a radical, in the gas", "Loss of Cl from AlCl2Z as a radical, in the gas"], "method": {"program": "The DFT code, in Gaussian basis sets, with all electrons and scalar relativity (X2C).", "structures": "Shapes, conformers and spins were searched with the learned potential OrbMol-v2. The lowest few of each spin were then relaxed in PBE0-D3(BJ), which also gave the harmonic vibrations. That used x2c-TZVPPall on C and H, and the energies' basis on other atoms.", "energies": "Single points on those structures, each with a search for lower electronic states, in x2c-TZVPPall (quadruple zeta from K on) with added diffuse functions, and with no counterpoise correction. Open shells are unrestricted, and so is a singlet where that lowers it. Each species has the spin that is lowest in ωB97M-V, which is the main method. ωB97M(2) is a double hybrid.", "CCSD(T)": "On restricted Hartree–Fock orbitals, in x2c-TZVPPall, plus MP2's change on going to x2c-QZVPPall with added diffuse functions. Hf to Hg instead have cc-pwCVTZ-PP and cc-pwCVQZ-PP, with core potentials. The valence is correlated, with any shells just under it, and the rest is frozen. It isn't extrapolated to a complete basis.", "thermal_terms": "An ideal gas at 1 bar, of rigid rotors with PBE0-D3(BJ)'s unscaled harmonic vibrations. The entropy of modes under about 100 cm⁻¹ is damped by Grimme's formula. Only one conformer counts, so entropies and free energies of floppy molecules are rough. All the methods share these terms, and the spin–orbit shift.", "charges_and_bond_orders": "Intrinsic charges and spin populations come from the DFT code's own form of intrinsic atomic orbitals, and bond orders are Wiberg–Mayer indices in similar orbitals.", "spin_orbit_coupling": "Only degenerate radicals' first-order lowering is counted, from their PBE0 orbitals, or for a free atom from the DFT code's built-in PBE atom."}, "check_against_measurements": "This reaction counts as unchecked, as the check had too few cases like it. On 36 measured main-group bond enthalpies (nearly all to H, halogens or alkyls, and none of them to Ga or In), ωB97M-V is off by a mean of 10 kJ/mol (3.1%), and passes the marks that were set beforehand.", "check_of_the_search": "Of 139 random reactions that were searched again, with 2.5 times the effort and other random starts, 0 of 263 species and 2 of 32 saddles came out over 4 kJ/mol lower. The largest fall in a barrier was 41 kJ/mol (13%). The reaction enthalpies moved by a mean of 0.1 kJ/mol (0.04%). That leaves out 1 whose repeat hadn't ended.", "products_less_reactants": {"enthalpy_at_298_K_kJ_per_mol": {"ωB97M-V": 484.2, "PBE0-D3(BJ)": 465.2, "r²SCAN-D4": 469.8, "ωB97M(2)": 476.7, "CCSD(T)": 476.3}, "agreement": "The 5 values agree on its sign. They span 19 kJ/mol, or 4% of ωB97M-V's.", "its_parts_kJ_per_mol": {"ωB97M-V electronic energy": 490.9, "spin–orbit shift": -3.7, "PBE0-D3(BJ) zero-point energy": -5.5, "heating to 298 K": 2.5}, "PBE0-D3(BJ)_entropy_at_298_K_J_per_mol_K": 138, "ωB97M-V_Gibbs_energy_at_1_bar_kJ_per_mol": {"298 K": 443, "500 K": 415, "700 K": 386}, "D3(BJ)_dispersion's_part_of_PBE0's_value_kJ_per_mol": 4.7}, "the_broken_bond_in_PBE0-D3(BJ)": {"ligand": "Cl", "distances_Å": {"Al–Cl": 2.07}, "bond_order": 0.96, "relaxed_force_constant_N_per_m": 280, "ligand's_intrinsic_charge_e": -0.35, "ligand's_Bader_charge_e": -0.8, "electronic_energy_to_part_the_unrelaxed_fragments_kJ_per_mol": 472, "their_relaxation_afterwards_kJ_per_mol": {"the rest": -2, "the ligand": 0}}, "ceilings_on_the_rate": {"method": "A rough ceiling, as no path was searched: the equilibrium constant, times the rate at which the two products would rejoin if every collision of hard spheres 5 Å across did so, and at most kT/h. A barrier to rejoining, a change of spin or the need to line up makes the real rate lower, perhaps by powers of ten. It's the forward rate alone, in the high-pressure limit, so a small molecule at a reactor's pressure can be far slower, and a surface far faster. The rates aren't checked against measurements, and an error of 10 kJ/mol changes one 8-fold at 300 °C. The methods share their entropies, whose error can be tenfold too, and isn't in the spread.", "200 °C": {"log10_of_the_rate_per_s": {"ωB97M-V": -36.3, "PBE0-D3(BJ)": -34.2, "r²SCAN-D4": -34.7, "ωB97M(2)": -35.5, "CCSD(T)": -35.5}, "spread_across_methods_in_powers_of_ten": 2.1, "in_ωB97M-V": {"set_by": "the products' parting", "ΔH_kJ_per_mol": 484, "log10_of_the_prefactor_of_exp(−ΔH/RT)_per_s": 17.1}}, "300 °C": {"log10_of_the_rate_per_s": {"ωB97M-V": -27.0, "PBE0-D3(BJ)": -25.3, "r²SCAN-D4": -25.7, "ωB97M(2)": -26.3, "CCSD(T)": -26.3}, "spread_across_methods_in_powers_of_ten": 1.7, "in_ωB97M-V": {"set_by": "the products' parting", "ΔH_kJ_per_mol": 484, "log10_of_the_prefactor_of_exp(−ΔH/RT)_per_s": 17.1}}, "400 °C": {"log10_of_the_rate_per_s": {"ωB97M-V": -20.5, "PBE0-D3(BJ)": -19.0, "r²SCAN-D4": -19.4, "ωB97M(2)": -19.9, "CCSD(T)": -19.9}, "spread_across_methods_in_powers_of_ten": 1.5, "in_ωB97M-V": {"set_by": "the products' parting", "ΔH_kJ_per_mol": 484, "log10_of_the_prefactor_of_exp(−ΔH/RT)_per_s": 17.1}}}, "species": [{"species": "AlCl2Br", "name": "bromodichloroaluminium", "formula": "AlBrCl2", "spin": "singlet", "starts_relaxed": {"by the learned potential": 16, "by DFT, until clearly higher": 3}, "in_PBE0-D3(BJ)": {"bonds_to_the_centre": [{"ligand": "Cl", "count": 2, "distances_Å": {"Al–Cl": 2.07}, "bond_order": 0.96, "relaxed_force_constant_N_per_m": 280, "ligand's_intrinsic_charge_e": -0.35}, {"ligand": "Br", "count": 1, "distances_Å": {"Al–Br": 2.22}, "bond_order": 1.04, "relaxed_force_constant_N_per_m": 234, "ligand's_intrinsic_charge_e": -0.28}], "angles_degrees": {"Br–Al–Cl": [120], "Cl–Al–Cl": [120]}, "centre's_charge_e": {"intrinsic": 0.97, "Bader": 2.37}, "dipole_moment_D": 0.25, "highest_filled_level_eV": -8.96, "orbital_gap_eV": 7.39, "zero_point_energy_kJ_per_mol": 11.6, "entropy_at_298_K_J_per_mol_K": 334, "strongest_harmonic_infrared_bands_[cm⁻¹,km/mol]": [[131, 6], [191, 25], [323, 5], [564, 162], [619, 161]], "atoms_Å": "Al 0.000 0.000 0.000; Cl 0.430 1.226 -1.611; Cl 1.456 -0.360 1.427; Br -2.009 -0.923 0.196"}}, {"species": "AlClBr", "name": "bromochloroaluminium", "formula": "AlBrCl", "spin": "doublet", "⟨S²⟩_in_ωB97M-V": 0.752, "starts_relaxed": {"by the learned potential": 8, "by DFT, until clearly higher": 3}, "in_PBE0-D3(BJ)": {"bonds_to_the_centre": [{"ligand": "Cl", "count": 1, "distances_Å": {"Al–Cl": 2.102}, "bond_order": 1.0, "relaxed_force_constant_N_per_m": 239, "ligand's_intrinsic_charge_e": -0.36}, {"ligand": "Br", "count": 1, "distances_Å": {"Al–Br": 2.26}, "bond_order": 1.08, "relaxed_force_constant_N_per_m": 195, "ligand's_intrinsic_charge_e": -0.28}], "angles_degrees": {"Br–Al–Cl": [119]}, "centre's_charge_e": {"intrinsic": 0.64, "Bader": 1.59}, "centre's_intrinsic_spin_population": 0.81, "dipole_moment_D": 1.4, "highest_filled_level_eV": -6.63, "orbital_gap_eV": 3.26, "zero_point_energy_kJ_per_mol": 6.2, "entropy_at_298_K_J_per_mol_K": 307, "strongest_harmonic_infrared_bands_[cm⁻¹,km/mol]": [[120, 4], [378, 44], [537, 149]], "atoms_Å": "Al 0.000 0.000 0.000; Cl -1.965 -0.531 0.525; Br 1.179 -1.356 -1.371"}}, {"species": "Cl", "name": "chlorine atom", "formula": "Cl", "smiles": "[Cl]", "spin": "doublet", "⟨S²⟩_in_ωB97M-V": 0.752}], "run_times": ["search over shapes, conformers and spins, with the learned potential OrbMol-v2, 2 runs (3 to 4 atoms): 11 to 12 s each on 4 vCPUs (AMD EPYC, Intel Xeon).", "PBE0-D3(BJ) relaxations and vibrations, in the DFT code, 3 runs (1 to 4 atoms): 5 to 143 s each on 4 vCPUs (AMD EPYC, Intel Xeon).", "single points in four functionals, with PBE0's charges and bond orders, in the DFT code, 3 runs (1 to 4 atoms): 7 to 37 s each on 4 vCPUs (AMD EPYC, Intel Xeon).", "CCSD(T) in a triple-zeta basis, and MP2 in a quadruple-zeta one, in the DFT code (4 atoms): 16 s on 8 vCPUs (Intel Xeon).", "CCSD(T) in a triple-zeta basis, and MP2 in a quadruple-zeta one, in the DFT code, 2 runs (1 to 3 atoms): 4 to 17 s each on 4 vCPUs (AMD EPYC).", "PBE0-D3(BJ) single points of the two unrelaxed fragments, in the DFT code (3 atoms): 5 s on 4 vCPUs (AMD EPYC)."]}